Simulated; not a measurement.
{"formula": "Cu2ZnSiTe2Se2", "space_group": "C2", "property": "phonon spectrum", "method": {"name": "harmonic phonons by finite displacements in r²SCAN", "program": "The DFT code for the forces and phonopy 4.13 for the dynamical matrices, with our own scripts for the force constants, their interpolation and the sums", "known_error": "In our tests of r²SCAN on insulators without moments, the highest optical frequency at Γ, without any longitudinal shift, was typically 1.3% from the measured one (91 crystals) and the entropy at 298 K 1.2% (62), with nine in ten within about 6 and 4%, but one soft polar mode was 30% too low. Those tests had phonopy's usual interpolation, and not this one, which hasn't been tested against measurement. It's least sure for the softest sound waves, which it can make too stiff or too soft, and so for the displacements, above all in layers, chains or molecules."}, "notes": ["The force constants are from frozen waves at 6 distinct wavevectors, on a superlattice that is at least 11 Å across.", "The LO–TO splitting is from Born charges and ε∞ found by perturbation theory with r²SCAN.", "The optical frequencies at Γ are without the shift of the longitudinal modes.", "The sums over the modes are given whether or not the crystal survives to each temperature, and leave out anharmonicity and thermal expansion.", "An instability between the calculated wavevectors could be missed, as could a weak one to a uniform strain.", "The Debye temperature is that of a Debye spectrum with the same mean frequency, and can lie far from the usual one, which rests on the sound waves.", "Wavevectors q are in the reciprocal axes of the conventional cell.", "The values leave out spin–orbit coupling.", "The remaining notes are on the crystal's structure and ground state.", "r²SCAN puts Cu's and Ag's filled d levels too high, so such a compound's gap is typically 0.6 to 1.1 eV too narrow, and can close."], "structure": {"cell": {"a": 12.779, "b": 5.76, "c": 5.737, "beta": 115.88}, "sites": [["Cu", "4c", 0.2498, 0, 0.2779], ["Zn", "2a", 0, 0.4869, 0], ["Si", "2b", 0, 0.0264, 0.5], ["Te", "4c", 0.1314, 0.7658, 0.8697], ["Se", "4c", 0.1234, 0.2446, 0.3836]], "relaxed_in": "r²SCAN", "starting_structure": "a calculated one from the Open Quantum Materials Database"}, "values": {"has_imaginary_modes": false, "highest_frequency_cm-1": 388, "optical_frequencies_at_gamma_cm-1": [61, 61, 72, 92, 94, 96, 148, 152, 157, 158, 159, 175, 178, 179, 184, 188, 200, 203, 342, 346, 378], "highest_longitudinal_frequency_at_gamma_cm-1": 388, "frequencies_at_zone_boundary_cm-1": {"q = (1/2, 1/2, 1/2)": [45, 51, 52, 54, 56, 66, 82, 85, 128, 139, 143, 148, 166, 171, 174, 177, 181, 186, 192, 196, 203, 348, 362, 384], "q = (1, 0, 0)": [51, 52, 56, 58, 60, 77, 79, 79, 108, 112, 156, 160, 165, 173, 173, 175, 182, 188, 189, 196, 198, 351, 357, 388], "q = (1, 0, 1/2)": [53, 54, 59, 64, 74, 81, 91, 92, 117, 124, 139, 145, 155, 167, 176, 176, 185, 191, 193, 198, 200, 344, 354, 374], "q = (0, 0, 1/2)": [54, 57, 63, 64, 72, 84, 90, 93, 114, 114, 137, 148, 167, 171, 174, 176, 180, 189, 192, 197, 202, 352, 354, 368], "q = (1/2, 1/2, 0)": [54, 56, 60, 64, 72, 83, 91, 94, 108, 124, 138, 149, 160, 170, 172, 174, 186, 190, 194, 196, 200, 344, 359, 370]}, "dispersion_cm-1": {"(ζ, 0, 0)": {"ζ = 0": [0, 0, 0, 61, 61, 72, 92, 94, 96, 149, 152, 157, 158, 160, 175, 178, 179, 184, 188, 203, 203, 343, 346, 387], "ζ = 1/4*": [18, 18, 29, 61, 61, 70, 90, 92, 94, 147, 153, 156, 160, 161, 175, 177, 180, 184, 188, 202, 203, 344, 348, 387], "ζ = 1/2*": [34, 34, 55, 60, 61, 66, 86, 88, 91, 141, 155, 157, 163, 165, 174, 176, 181, 185, 188, 200, 201, 347, 351, 387], "ζ = 3/4*": [46, 46, 58, 59, 61, 74, 81, 82, 93, 127, 155, 159, 165, 170, 173, 176, 182, 187, 188, 197, 199, 350, 355, 388], "ζ = 1": [51, 52, 56, 58, 60, 77, 79, 79, 108, 112, 156, 160, 165, 173, 173, 175, 182, 188, 189, 196, 198, 351, 357, 388]}, "(0, ζ, 0)": {"ζ = 0": [0, 0, 0, 61, 61, 72, 92, 94, 96, 148, 156, 157, 158, 159, 177, 178, 181, 184, 193, 200, 205, 342, 358, 378], "ζ = 1/4*": [34, 36, 55, 63, 66, 72, 85, 92, 99, 143, 145, 155, 159, 165, 175, 176, 184, 186, 194, 198, 203, 343, 360, 372], "ζ = 1/2*": [52, 56, 60, 61, 76, 87, 88, 94, 105, 129, 134, 154, 155, 171, 172, 174, 186, 191, 194, 196, 200, 344, 361, 369], "ζ = 3/4*": [51, 55, 59, 63, 66, 80, 83, 84, 113, 120, 144, 158, 160, 172, 174, 175, 184, 189, 194, 195, 196, 349, 359, 379], "ζ = 1": [51, 52, 56, 58, 60, 77, 79, 79, 108, 112, 156, 160, 165, 173, 173, 175, 182, 188, 189, 196, 198, 351, 357, 388]}, "(0, 0, ζ)": {"ζ = 0": [0, 0, 0, 61, 62, 72, 92, 94, 96, 149, 152, 157, 158, 161, 175, 179, 179, 187, 188, 203, 205, 346, 353, 378], "ζ = 1/8*": [18, 22, 33, 62, 64, 71, 88, 92, 98, 148, 149, 152, 161, 164, 175, 177, 181, 187, 188, 203, 204, 347, 354, 376], "ζ = 1/4*": [34, 40, 61, 65, 67, 72, 84, 90, 98, 141, 145, 150, 165, 167, 174, 177, 181, 187, 191, 200, 202, 350, 354, 372], "ζ = 3/8*": [46, 53, 63, 64, 72, 84, 85, 95, 96, 130, 139, 149, 166, 171, 172, 177, 180, 188, 192, 197, 202, 352, 354, 369], "ζ = 1/2": [54, 57, 63, 64, 72, 84, 90, 93, 114, 114, 137, 148, 167, 171, 174, 176, 180, 189, 192, 197, 202, 352, 354, 368]}}, "density_of_states": {"bin_width_cm-1": 20, "percent_of_modes": [0, 1, 11, 12, 10, 2, 6, 9, 16, 18, 3, 0, 0, 0, 0, 0, 0, 8, 4, 1]}, "mean_frequency_cm-1": 158, "mean_frequency_by_element_cm-1": {"Cu": 125, "Zn": 133, "Si": 324, "Te": 121, "Se": 157}, "debye_temperature_of_the_mean_frequency_K": 303, "widest_gap_cm-1": 137, "branch_groups": [{"branches": 21, "range_cm-1": [0, 205], "kinetic_energy_percent": {"Cu": 29, "Te": 28, "Se": 27, "Zn": 14}}, {"branches": 2, "range_cm-1": [342, 362], "kinetic_energy_percent": {"Si": 87}}, {"branches": 1, "range_cm-1": [368, 388], "kinetic_energy_percent": {"Si": 84, "Se": 15}}], "zero_point_energy_meV_per_atom": 29.4, "vibrational_free_energy_meV_per_atom": {"50 K": 28, "100 K": 23, "200 K": 1, "298 K": -32, "600 K": -176, "1000 K": -427}, "vibrational_entropy_J_per_K_mol_atoms": {"50 K": 5.2, "100 K": 14.1, "200 K": 27.7, "298 K": 36.8, "600 K": 53.7, "1000 K": 66.3}, "isochoric_heat_capacity_J_per_K_mol_atoms": {"50 K": 9.0, "100 K": 16.7, "200 K": 21.9, "298 K": 23.5, "600 K": 24.6, "1000 K": 24.8}, "isochoric_specific_heat_at_298_K_J_per_g_K": 0.296, "mean_on_site_force_constant_N_per_m": {"Cu": 69, "Zn": 80, "Si": 188, "Te": 139, "Se": 138}, "rms_displacement_along_one_axis_at_298_K_Å": {"Cu": 0.126, "Zn": 0.117, "Si": 0.092, "Te": 0.096, "Se": 0.097}, "rms_displacement_along_one_axis_at_0_K_Å": {"Cu": 0.052, "Zn": 0.05, "Si": 0.049, "Te": 0.038, "Se": 0.042}, "rms_displacement_by_axis_at_298_K_Å": {"Cu": {"a": 0.126, "b": 0.126, "c": 0.124}, "Zn": {"a": 0.118, "b": 0.116, "c": 0.116}, "Si": {"a": 0.091, "b": 0.092, "c": 0.093}, "Te": {"a": 0.098, "b": 0.096, "c": 0.097}, "Se": {"a": 0.093, "b": 0.097, "c": 0.097}}}, "ground_state": {"method": "r²SCAN", "program": "dft", "energy_above_hull_meV_per_atom": 37, "magnetic_order": "none"}, "notes_on_the_results": {"notes": ["For the interpolation, each force constant, apart from the dipoles' part, which is summed by Ewald's method, is shared among its pair's periodic images, with weights that fall as the seventh power of their distance, and the shares are then adjusted to meet Born and Huang's conditions of rotational invariance and zero stress. That leaves the modes at the superlattice's own wavevectors as they were calculated.", "The zone's boundary is listed only where a wave doubles the cell. The softest mode there has 46% of its kinetic energy on Cu, 36% on Te and 19% on Se. Cu moves furthest.", "The dispersion's lines are in the reciprocal axes of the conventional cell, and run from Γ up to the wave that doubles the primitive cell. A point with * is interpolated, which is least sure for the lowest branches, and can make a real mode imaginary, or an imaginary one real. At ζ = 0 the longitudinal modes have their shift for that direction."]}, "run_times": {"this_property": ["r²SCAN single point (8 atoms, 288 k-points): 81 s on 4 vCPUs (AMD EPYC).", "r²SCAN single point, 113 runs: from 20 s (8 atoms, 288 k-points) to 1.9 min (16 atoms, 144 k-points) on 16 vCPUs (AMD EPYC), summing to 1.7 h.", "r²SCAN DFPT permittivity and Born charges with their ground state (8 atoms, 200 k-points, further k-points of its own for the field's response): 3.2 min on 16 vCPUs (AMD EPYC).", "phonopy, phonon spectrum and thermal properties from given force constants (8 atoms): 3 s on 4 vCPUs (Intel Xeon).", "phonopy, phonon spectrum and thermal properties from given force constants (8 atoms): 16 s on 1 vCPU (Intel Xeon).", "phonopy, phonon density of states from given force constants (8 atoms): 6 s on 1 vCPU (Intel Xeon).", "phonopy, phonon dispersion from given force constants (8 atoms): 1 s on 1 vCPU (Intel Xeon).", "Together these used 28 vCPU-hours."]}}